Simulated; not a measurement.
{"formula": "La2W2N5", "space_group": "P4/mmm", "property": "plasma frequency and Fermi velocity", "method": {"name": "r²SCAN", "program": "The DFT code and BoltzTraP2 26.3.1", "known_error": "In our tests on 28 metals, its plasma frequencies missed the measured ones by 13% in the median and were mostly too high, most of all in the magnets Fe and FeSn, at 1.7 and 2.6 times the measured."}, "notes": ["BoltzTraP2 interpolated the bands from 405 irreducible k-points. The sums over the Fermi surface are at 300 K, without spin–orbit coupling. The plasma frequency is Drude's, unscreened. All electrons are taken to have one mean free path λ, which isn't calculated. Correlations that make electrons heavier are left out."], "values": {"plasma_frequency_eV": 3.89, "rms_fermi_velocity_1e5_m_per_s": 5.91, "resistivity_times_mean_free_path_1e-16_ohm_m2": 21.2, "lowest_plasma_frequency_eV": 3.1, "highest_plasma_frequency_eV": 4.22, "resistivity_times_mean_free_path_along_best_axis_1e-16_ohm_m2": 19.4, "resistivity_times_mean_free_path_along_worst_axis_1e-16_ohm_m2": 25.9}, "structure": {"cell": {"a": 4.01, "c": 7.61}, "sites": [["La", "1a", 0, 0, 0], ["La", "1b", 0, 0, 0.5], ["W", "2h", 0.5, 0.5, 0.2527], ["N", "1c", 0.5, 0.5, 0], ["N", "4i", 0, 0.5, 0.27]], "relaxed_in": "r²SCAN", "starting_structure": "a calculated one from the Alexandria database"}, "ground_state": {"method": "r²SCAN", "program": "dft", "energy_above_hull_meV_per_atom": 5, "magnetic_order": "none"}, "notes_on_the_results": {"notes": ["The plasma frequency is 4.22 eV in the ab plane and 3.10 along c, with a root mean square of 3.89. On their own k-mesh, these sums have 0.22 states per eV and atom at the Fermi level.", "The resistivity times λ is 19.4 × 10⁻¹⁶ Ω m² in the ab plane and 25.9 along c, with a harmonic mean of 21.2."]}, "run_times": {"this_property": ["r²SCAN single point with band energies, 2 runs (9 atoms, 384 k-points): 14 s (bands at 72 k-points) and 17 s (bands at 160 k-points) on 4 vCPUs (AMD EPYC).", "r²SCAN single point with band energies, 3 runs (9 atoms, 384 k-points): from 9 s to 13 s (both of those: bands at 320 k-points) on 16 vCPUs (AMD EPYC), summing to 32 s.", "BoltzTraP2, band interpolation and Boltzmann transport, 3 runs (9 atoms, 5 bands): from 8 s (72 irreducible k-points) to 8 s (405 irreducible k-points) on 4 vCPUs (AMD EPYC), summing to 24 s.", "Together these used 12 vCPU-minutes."]}}